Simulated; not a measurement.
{"formula": "LaPtP", "space_group": "P6_3/mmc", "property": "electric field gradients and quadrupole couplings", "method": {"name": "r²SCAN", "program": "dft", "known_error": "In our tests on 74 crystals, 83 quadrupole couplings of various elements lay typically 10% from the measured ones, and within 25% four times in five, though small ones can be far off."}, "notes": ["The gradients are for atoms at rest. Vzz is the tensor's principal value of largest size. A coupling is the size of eQVzz/h, for the isotope's tabulated quadrupole moment Q (Stone, IAEA, INDC(NDS)-0833, 2021).", "Spin–orbit coupling is left out, which can move the gradients at and beside Pt. In our tests it moved some heavy elements' by next to nothing, and Bi's in Bi₂Se₃ by over half."], "caution": "Some of these results are doubtful; see the notes after them.", "values": {"sites": {"La": {"Vzz_1e21_V_per_m2": -3.33, "asymmetry": 0.0, "Vzz_axis": "along c", "isotope": "139La", "quadrupole_coupling_size_MHz": 16.6, "highest_NQR_line_MHz": 3.55}, "Pt": {"Vzz_1e21_V_per_m2": null}, "P": {"Vzz_1e21_V_per_m2": -5.29, "asymmetry": 0.0}}}, "structure": {"cell": {"a": 4.222, "c": 8.251}, "sites": [["La", "2a", 0, 0, 0], ["Pt", "2c", "1/3", "2/3", 0.25], ["P", "2d", "1/3", "2/3", 0.75]], "relaxed_in": "r²SCAN", "starting_structure": "a calculated one from the Materials Project"}, "ground_state": {"method": "r²SCAN", "program": "dft", "energy_above_hull_meV_per_atom": 0, "magnetic_order": "none"}, "notes_on_the_results": {"notes": ["In 10²¹ V/m², Vzz comes out as +45.6 (asymmetry 0.00) at Pt. That isn't given as a value, since it's what is left of large parts that cancel, on which our codes have disagreed.", "At P, a coarser mesh of k-points may change the gradient by up to a quarter, or by 0.04 × 10²¹ V/m² where it is small."]}, "run_times": {"this_property": ["r²SCAN single point with electric field gradients, 2 runs (6 atoms): 19 s (1,800 k-points) and 29 s (3,610 k-points) on 4 vCPUs (AMD EPYC)."]}}